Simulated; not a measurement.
{"formula": "Ti12CuGa3", "space_group": "P4/mmm", "property": "relaxed structure and formation energy", "method": {"name": "r²SCAN", "program": "dft", "known_error": "On alloys and other crystals with few anions or none in our tests, it missed measured formation enthalpies by 0.05 eV per atom and volumes by 1.5% on average. Its competing phases and elements may have used any of our builds. Put on one zero, their energies agreed within 0.13 meV per atom in nine of ten, but about one magnetic run in fifty ended in another state."}, "notes": ["A learned potential took the relaxation's first steps, and DFT finished it. No distortion of lower symmetry was looked for, except any that an order of spins or orbitals brings, so the crystal may be unstable against one.", "The hull is built from a list of measured and predicted phases of these elements, in the same method. Most of those were relaxed by a learned potential and then loosely by DFT, which in a few left the potential's cell as it was.", "In our tests the cohesive energies of 22 transition metals missed by 0.4 eV per atom on average, and a compound carries its elements' errors in proportion.", "The states at the Fermi level are averaged over about 0.1 eV.", "A label such as Ti1 counts that element's sites, in the structure's order.", "The formation energy is relative to ω-Ti (lower in r²SCAN than its usual form), fcc Cu and α-Ga.", "Our list of phases has no other structure of this formula, so none was compared.", "r²SCAN can give a metal moments that are too large, or that the real one lacks, and can choose the wrong order."], "caution": "Some of these results are doubtful; see the notes after them.", "values": {"formation_energy_eV_per_atom": -0.251, "energy_above_hull_meV_per_atom": 30, "cohesive_energy_eV_per_atom": 4.54, "band_gap_eV": 0.0, "states_at_fermi_level_per_eV_per_atom": 0.84, "unenhanced_sommerfeld_coefficient_mJ_per_K2_per_mol_of_atoms": 1.99, "density_g_per_cm3": 5.48, "volume_Å3_per_atom": 16.03, "magnetic_order": "antiferromagnetic", "kind_of_order_is_decided_in_this_method": true, "net_moment_μB_per_formula_unit": 0.0, "dimensions_of_bonding": 3, "is_polar": false, "nearest_neighbours_Å": {"Ti–Cu": 2.81, "Ti–Ti": 2.81, "Ti–Ga": 2.82}, "neighbours": {"Ti1": "8 Ti at 2.81 Å and 4 Cu at 2.83 Å [cuboctahedron]", "Ti2, Ti3 and Ti5": "4 Ga at 2.83 to 2.86 Å and 8 Ti at 2.82 to 2.86 Å [cuboctahedron]", "Ti4": "8 Ti (2 at 2.81, 2 at 2.82 and 4 at 2.83 Å), 2 Cu at 2.81 Å and 2 Ga at 2.82 Å [cuboctahedron]", "Cu": "12 Ti (8 at 2.81 and 4 at 2.83 Å) [cuboctahedron]", "Ga1 and Ga2": "12 Ti at 2.82 to 2.86 Å [cuboctahedron]"}, "shortest_distances_of_other_pairs_Å": {"Cu–Ga": 3.96, "Cu–Cu": 4.0, "Ga–Ga": 4.0}, "lowest_mixture_of_other_formulas": [{"formula": "Ti3Ga", "space_group": "P6_3/mmc", "share_of_atoms": 0.75, "formation_energy_eV_per_atom": -0.346, "structure_is_from": "the Materials Project"}, {"formula": "Ti2Cu", "space_group": "I4/mmm", "share_of_atoms": 0.188, "formation_energy_eV_per_atom": -0.117, "structure_is_from": "the Materials Project"}, {"formula": "Ti", "share_of_atoms": 0.062}], "energy_above_that_mixture_meV_per_atom": 30}, "structure": {"cell": {"a": 3.998, "c": 16.044}, "sites": [["Ti", "1a", 0, 0, 0], ["Ti", "1b", 0, 0, 0.5], ["Ti", "2g", 0, 0, 0.2473], ["Ti", "4i", 0, 0.5, 0.1231], ["Ti", "4i", 0, 0.5, 0.3744], ["Cu", "1c", 0.5, 0.5, 0], ["Ga", "1d", 0.5, 0.5, 0.5], ["Ga", "2h", 0.5, 0.5, 0.2471]], "relaxed_in": "r²SCAN", "before_relaxation": {"source": "a calculated one from the Alexandria database", "space_group": "P4/mmm", "cell": {"a": 4.012, "c": 16.027}, "sites": [["Ti", "1a", 0, 0, 0], ["Ti", "1b", 0, 0, 0.5], ["Ti", "2g", 0, 0, 0.2479], ["Ti", "4i", 0, 0.5, 0.1232], ["Ti", "4i", 0, 0.5, 0.3746], ["Cu", "1c", 0.5, 0.5, 0], ["Ga", "1d", 0.5, 0.5, 0.5], ["Ga", "2h", 0.5, 0.5, 0.2476]]}}, "notes_on_the_results": {"notes": ["In its magnetic order, a distortion strains the crystal by up to 0.3%, which is averaged out in the structure that is given."]}, "run_times": {"relaxation_and_ground_state": ["The learned potential PET-MAD, first guess at the structure, which DFT may not use (16 atoms): 12 s on 4 vCPUs (Intel Xeon).", "r²SCAN single point, 2 runs (16 atoms): 28 s (32 k-points, spin-polarised) and 41 s (196 k-points, light settings) on 4 vCPUs (AMD EPYC).", "r²SCAN single point, 11 runs (spin-polarised): from 11 s (16 atoms, 196 k-points, light settings) to 2.2 min (32 atoms, 396 k-points) on 16 vCPUs, summing to 8.2 min.", "r²SCAN relaxation, 2 runs (spin-polarised, 5 steps): 40 s (16 atoms, 243 k-points) and 94 s (32 atoms, 80 k-points) on 16 vCPUs (AMD EPYC).", "r²SCAN single point with band energies (32 atoms, 396 k-points, bands at 114 k-points, spin-polarised): 4.2 min on 16 vCPUs (AMD EPYC).", "Together these used 4.0 vCPU-hours."]}}